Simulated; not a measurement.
{"formula": "K3At2Cl", "space_group": "P-3m1", "property": "effective masses", "method": {"name": "r²SCAN+rVV10 without spin–orbit coupling or phonons, as the bare bands' conductivity masses, averaged over each edge's carriers at 300 K", "program": "The DFT code and BoltzTraP2 26.3.1", "known_error": "Without spin–orbit coupling, masses in compounds of Tl, Pb, Bi, Po or At can be far off, and in our tests on two lead chalcogenides were about four times the measured ones or more."}, "notes": ["A carrier's mass is the harmonic mean over directions.", "The distance to the next band is the least at one k-point, among the states within 0.1 eV of the edge.", "Spin–orbit coupling on its heavy atoms can change the masses markedly.", "Spin–orbit coupling splits a degenerate valence top, and can make the holes' density-of-states mass lighter.", "Values are capped at 50 mₑ. A heavier mass is only rough, and the interpolation's noise can make it far too light.", "The remaining notes are on the crystal's structure and ground state.", "Nearly all the compounds of At from which the hull is built are copies of like elements' compounds, so a missing competing phase is likelier than usual.", "Spin–orbit coupling, left out unless a result names it, is strong in At. In our r²SCAN tests it raised four astatides' formation energies by 0.2 eV per At atom, lowered KAtF₄'s by as much, and narrowed the astatides' gaps by up to 0.9 eV.", "The gap in r²SCAN+rVV10 is typically 20 to 30% too narrow, by our tests.", "With spin–orbit coupling a gap in r²SCAN+rVV10 is usually too narrow, so it needn't be nearer the real one than the gap without."], "structure": {"cell": {"a": 4.838, "c": 11.938}, "sites": [["K", "1a", 0, 0, 0], ["K", "2d", "1/3", "2/3", 0.3661], ["At", "2d", "1/3", "2/3", 0.8168], ["Cl", "1b", 0, 0, 0.5]], "relaxed_in": "r²SCAN+rVV10", "starting_structure": "a guess, made by putting other elements into another crystal's structure, with its cell estimated from like compounds, by learned potentials and a fit to DFT's volumes"}, "values": {"electron_mass_mₑ": 0.32, "electron_masses_by_direction_mₑ": {"in the ab plane": 0.33, "along c": 0.31}, "electron_density_of_states_mass_mₑ": 0.31, "effective_density_of_conduction_states_at_300_K_per_cm3": 4.4e+18, "conduction_bottom_at": "Γ", "distance_to_the_next_conduction_band_eV": 1.37, "hole_mass_mₑ": 2.0, "hole_masses_by_direction_mₑ": {"in the ab plane": 1.4, "along c": "over 50"}, "hole_density_of_states_mass_mₑ": 3.8, "effective_density_of_valence_states_at_300_K_per_cm3": 1.9e+20, "valence_top_at": "Γ", "distance_to_the_next_valence_band_eV": 0.0}, "ground_state": {"method": "r²SCAN+rVV10", "program": "dft", "energy_above_hull_meV_per_atom": 22, "magnetic_order": "none"}, "notes_on_the_results": {"notes": ["Holes, whose edge lies at Γ: 1.36 mₑ in the ab plane and 72 along c, with a harmonic mean of 2.01. Their density-of-states mass, with all bands and valleys, is 3.81 mₑ. Two bands meet at the edge, to within 5 meV."]}, "run_times": {"this_property": ["r²SCAN+rVV10 single point with band energies, 2 runs (6 atoms, 50 k-points): 15 s (bands at 31 k-points) and 37 s (bands at 87 k-points) on 4 vCPUs (Intel Xeon).", "r²SCAN+rVV10 single point with band energies, 4 runs (6 atoms, 50 k-points): from 10 s (bands at 112 k-points) to 18 s (bands at 320 k-points) on 16 vCPUs (Intel Xeon), summing to 52 s.", "BoltzTraP2, band interpolation and Boltzmann transport (6 atoms, 5 bands, 315 irreducible k-points): 14 s on 4 vCPUs (Intel Xeon).", "Together these used 18 vCPU-minutes."]}}